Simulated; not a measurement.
{"material": "amorphous SiO₂/largely crystalline HfO₂ with an oxide layer of 75% Ca and 25% Sn", "family": "dipole layers between amorphous silica and largely crystalline hafnia", "design": {"dopant": "Sn", "codopant": "Ca", "share": 75}, "added_cations_1e14_per_cm2": {"Ca": 5.44, "Sn": 1.81}, "method": "Learned potentials made this structure. NEP89 quenched the two films, and PET-MAD relaxed them, and then, with every mass set to 25 u, melted the middle of the stack at 5000 K, held it at 3200 K for 4.5 ps, cooled it to 1400 K in 9 ps and then to 100 K, and relaxed it. r²SCAN at 500 eV (PAW, Γ point, dipole correction) then relaxed it for up to 12 steps, towards 0.12 eV/Å. Atoms tagged 0 stayed where the potentials put them, and those tagged 2 moved as one body. The undoped stacks' and crystalline oxides' values were calculated beforehand in the DFT code, with the same PAW files. A threshold shift is the vacuum step of a blank, which is the same stack with a layer of HfO₂, less this stack's.", "check_against_measurements": "This method missed its check: for six elements, differences between mean shifts were 0.32 V off, where 0.25 was allowed and predicting no change gives 0.44. That supports a large change's direction, and not its size. The other quantities are unchecked. No measured shift was compared for Ca. No measured shift was compared for Sn.", "limits": "There is no silicon channel, gate metal or fixed charge, and the layer was put at the interface by hand. The potentials have no explicit long-range electrostatics. PET-MAD's energies favour large dipoles more than r²SCAN's do, so it probably exaggerates differences between layers. The slab's free faces can set its gap. The melt's height is fixed by an assumed volume for each oxide, which the added thickness mostly repeats.", "note": "This is one small glass. Its step scatters from glass to glass by 0.6 to 1.2 V, depending on the layer, so only the mean of many is a prediction. A state's shares are as the DFT code divides it among the atoms, and another division would give other shares.", "zero_of_the_shifts": "The blank only adds HfO₂ to HfO₂, which should shift nothing, yet its vacuum step lies 0.26 ± 0.05 V from that of the stack with no layer, for an unknown cause. So the zero of these shifts is unsure by about that much, and those from the blank were mostly more negative than the measured ones.", "threshold_shift_of_all_cells_V": {"mean": -0.666, "standard_error": 0.08, "cells": 123, "mean_from_the_stack_with_no_layer": -0.394}, "r2SCAN": {"vacuum_step_hafnia_less_silica_eV": 1.134, "slab_gap_eV": 3.11, "highest_filled_state_shares": {"Si": 0.0, "O": 0.96, "Hf": 0.04, "Ca": 0.0, "Sn": 0.0}, "lowest_empty_state_shares": {"Si": 0.21, "O": 0.7, "Hf": 0.01, "Ca": 0.05, "Sn": 0.03}, "threshold_shift_V": -3.155, "largest_force_left_eV_per_angstrom": 0.09, "dopants": {"Ca": {"effective_coordination_number": 4.85, "oxygen_bond_angstrom": 2.353, "share_of_its_oxygens_on_Si": 0.39, "share_of_its_oxygens_on_Hf": 0.65}, "Sn": {"effective_coordination_number": 4.44, "oxygen_bond_angstrom": 2.012, "share_of_its_oxygens_on_Si": 0.2, "share_of_its_oxygens_on_Hf": 0.6}}, "Si_O_Si_bridges": 43, "oxygens_on_one_Si": 10, "O_O_bonds": 0}, "structure_from_the_learned_potentials": {"cell_angstrom": [10.5, 10.5, 29.0], "elements": "Si O O Si O O Si O O O O O O O O O O O Si Si O Si O O O O Si Si O O Si O O Si Si O Si O Si Si O O O O Si Si O O O O O O O Si Si O O O Si Si Si O O Si O O O Si O O O Si O Hf Hf O Hf O O O Hf O O Hf O O O O O O Hf Hf Hf O O O O Hf O Hf Hf O O Hf Hf O O Hf O Hf Hf O Hf O Hf O Hf O O O O O Hf O O Hf O O O Hf O O O O O O O O O O O Hf O Hf O O O O Ca Sn Ca Ca Ca Sn O O O Ca O Ca O O", "tags": "110110010111001001101111011001000100010100000111100100100011011010001010111222122112212221121211222211121221122221121111221122121121211221221112111111111111111111", "positions_angstrom": [[4.102, 9.713, 11.616], [3.474, 6.842, 9.812], [6.627, 9.704, 5.554], [1.396, 0.588, 11.49], [8.524, 6.718, 14.632], [6.718, 4.893, 7.748], [4.509, 2.993, 8.461], [5.921, 2.862, 9.266], [7.6, 8.615, 7.846], [1.801, 1.97, 10.695], [5.129, 5.742, 11.462], [6.966, 9.734, 10.353], [5.556, 5.339, 5.411], [1.045, 4.351, 6.072], [4.16, 9.802, 10.008], [8.348, 3.036, 8.412], [1.243, 9.675, 5.685], [7.396, 4.71, 10.342], [0.993, 5.983, 11.431], [0.204, 8.68, 6.462], [7.44, 6.373, 12.39], [6.996, 10.056, 12.035], [2.504, 6.098, 12.099], [0.791, 7.303, 10.408], [4.457, 6.346, 7.531], [0.337, 0.718, 12.657], [3.811, 6.694, 11.38], [7.862, 9.688, 6.631], [9.864, 2.401, 6.375], [1.043, 4.644, 10.514], [4.021, 10.445, 8.571], [7.293, 3.114, 5.963], [2.915, 6.08, 5.438], [0.748, 3.101, 10.091], [3.371, 5.82, 8.593], [4.822, 3.277, 6.882], [7.117, 3.914, 8.992], [0.773, 10.033, 10.343], [1.555, 5.878, 6.327], [6.69, 5.983, 11.056], [3.652, 4.265, 9.011], [3.831, 10.454, 5.451], [1.917, 5.953, 7.909], [3.85, 1.557, 8.66], [6.113, 4.17, 6.41], [7.522, 0.841, 16.019], [6.806, 7.161, 9.928], [5.99, 7.407, 14.51], [5.412, 10.33, 12.346], [1.891, 1.73, 6.304], [5.171, 9.845, 7.589], [2.776, 10.459, 12.115], [8.015, 0.734, 7.12], [0.844, 2.901, 6.808], [7.371, 7.37, 13.689], [9.223, 9.119, 5.953], [2.683, 10.059, 7.736], [0.941, 3.118, 8.422], [0.226, 8.638, 9.694], [7.582, 8.482, 9.48], [2.395, 0.167, 6.249], [4.118, 8.146, 12.016], [7.554, 8.862, 12.969], [8.362, 2.306, 6.941], [3.404, 7.528, 16.151], [4.749, 7.971, 5.532], [0.517, 7.113, 6.07], [4.431, 6.442, 5.917], [9.12, 8.64, 9.969], [0.293, 8.938, 8.069], [9.84, 2.597, 10.675], [5.069, 9.499, 5.99], [5.023, 0.422, 19.903], [6.427, 2.172, 19.354], [9.191, 0.466, 18.186], [3.689, 9.163, 21.77], [4.806, 7.415, 22.058], [6.171, 0.412, 23.531], [2.381, 7.434, 19.813], [3.687, 5.668, 21.77], [4.804, 0.414, 22.056], [10.414, 5.708, 17.983], [10.292, 2.168, 17.905], [7.47, 9.157, 23.159], [3.689, 2.166, 21.768], [10.379, 7.484, 19.967], [8.939, 5.661, 21.77], [6.215, 2.158, 21.572], [8.614, 0.408, 23.581], [8.107, 9.948, 16.767], [9.188, 4.091, 17.876], [2.221, 9.162, 23.163], [1.138, 5.727, 19.537], [3.365, 3.916, 23.582], [0.346, 3.237, 13.879], [5.127, 3.928, 19.817], [8.614, 3.906, 23.58], [4.804, 3.916, 22.056], [8.618, 7.41, 23.587], [7.466, 2.157, 23.157], [3.731, 0.466, 18.287], [3.284, 4.095, 16.071], [0.488, 7.599, 15.681], [2.218, 2.164, 23.158], [3.771, 7.377, 18.322], [0.922, 3.914, 23.532], [8.94, 9.157, 21.769], [1.116, 9.107, 19.543], [5.105, 9.215, 17.868], [10.058, 7.409, 22.061], [10.054, 3.909, 22.057], [0.969, 9.153, 21.579], [7.469, 5.658, 23.159], [10.286, 0.375, 19.944], [6.396, 9.112, 19.447], [3.37, 7.416, 23.589], [1.164, 2.209, 19.459], [7.515, 7.558, 19.021], [6.068, 0.644, 15.456], [4.985, 2.147, 17.956], [6.217, 9.156, 21.575], [6.177, 7.41, 23.532], [3.711, 3.872, 18.127], [5.07, 5.69, 17.825], [6.172, 3.912, 23.53], [2.218, 5.664, 23.162], [2.339, 3.866, 19.645], [0.965, 2.158, 21.574], [10.308, 3.923, 19.865], [9.328, 2.019, 13.245], [6.216, 5.659, 21.574], [2.317, 0.458, 19.716], [0.966, 5.658, 21.576], [2.568, 5.722, 18.041], [0.112, 9.493, 17.726], [3.364, 0.415, 23.581], [8.938, 2.157, 21.766], [7.741, 1.905, 17.347], [0.927, 7.409, 23.537], [0.923, 0.414, 23.532], [7.652, 3.777, 19.368], [6.59, 5.642, 19.195], [5.106, 7.409, 19.901], [10.054, 0.408, 22.057], [2.485, 2.114, 17.796], [7.941, 0.842, 12.051], [10.439, 5.986, 12.616], [7.576, 0.332, 19.45], [8.981, 7.412, 17.016], [9.489, 4.926, 14.038], [4.956, 9.303, 15.398], [8.779, 0.906, 9.965], [4.88, 5.739, 15.565], [1.726, 8.939, 16.233], [9.865, 4.468, 15.945], [8.208, 3.686, 13.255], [2.609, 9.123, 18.067], [1.911, 2.271, 15.506], [7.725, 5.434, 17.52], [1.43, 5.621, 16.119], [2.783, 0.045, 15.819], [8.683, 1.262, 14.941]]}, "structure_after_r2SCAN": {"cell_angstrom": [10.5, 10.5, 29.0], "elements": "Si O O Si O O Si O O O O O O O O O O O Si Si O Si O O O O Si Si O O Si O O Si Si O Si O Si Si O O O O Si Si O O O O O O O Si Si O O O Si Si Si O O Si O O O Si O O O Si O Hf Hf O Hf O O O Hf O O Hf O O O O O O Hf Hf Hf O O O O Hf O Hf Hf O O Hf Hf O O Hf O Hf Hf O Hf O Hf O Hf O O O O O Hf O O Hf O O O Hf O O O O O O O O O O O Hf O Hf O O O O Ca Sn Ca Ca Ca Sn O O O Ca O Ca O O", "tags": "110110010111001001101111011001000100010100000111100100100011011010001010111222122112212221121211222211121221122221121111221122121121211221221112111111111111111111", "positions_angstrom": [[4.099, 9.734, 11.593], [3.525, 6.833, 9.81], [6.627, 9.704, 5.554], [1.381, 0.655, 11.459], [8.715, 7.141, 14.412], [6.718, 4.893, 7.748], [4.509, 2.993, 8.461], [5.917, 2.876, 9.266], [7.6, 8.615, 7.846], [1.822, 2.031, 10.665], [5.156, 5.767, 11.495], [7.037, 9.904, 10.201], [5.556, 5.339, 5.411], [1.045, 4.351, 6.072], [4.155, 9.772, 9.986], [8.348, 3.036, 8.412], [1.243, 9.675, 5.685], [7.387, 4.795, 10.304], [1.059, 6.095, 11.335], [0.204, 8.68, 6.462], [7.423, 6.636, 12.335], [7.024, 10.326, 11.858], [2.523, 6.158, 12.103], [0.962, 7.404, 10.301], [4.457, 6.346, 7.531], [0.25, 0.859, 12.528], [3.848, 6.717, 11.381], [7.862, 9.688, 6.631], [9.864, 2.401, 6.375], [1.142, 4.743, 10.435], [4.021, 10.445, 8.571], [7.293, 3.114, 5.963], [2.915, 6.08, 5.438], [0.8, 3.196, 10.087], [3.371, 5.82, 8.593], [4.822, 3.277, 6.882], [7.117, 3.914, 8.992], [0.709, 10.132, 10.282], [1.555, 5.878, 6.327], [6.702, 6.073, 11.052], [3.652, 4.265, 9.011], [3.831, 10.454, 5.451], [1.917, 5.953, 7.909], [3.85, 1.557, 8.66], [6.113, 4.17, 6.41], [7.576, 1.513, 15.725], [6.731, 7.26, 9.916], [6.208, 8.087, 14.339], [5.426, 10.412, 12.244], [1.891, 1.73, 6.304], [5.171, 9.845, 7.589], [2.741, 10.456, 12.055], [8.015, 0.734, 7.12], [0.844, 2.901, 6.808], [7.542, 7.789, 13.517], [9.223, 9.119, 5.953], [2.683, 10.059, 7.736], [0.941, 3.118, 8.422], [0.232, 8.682, 9.685], [7.587, 8.536, 9.478], [2.395, 0.167, 6.249], [4.148, 8.175, 12.011], [7.816, 9.185, 12.663], [8.362, 2.306, 6.941], [3.452, 8.442, 15.69], [4.749, 7.971, 5.532], [0.517, 7.113, 6.07], [4.431, 6.442, 5.917], [9.135, 8.566, 9.967], [0.293, 8.938, 8.069], [9.859, 2.773, 10.646], [5.069, 9.499, 5.99], [5.131, 1.346, 19.447], [6.513, 3.075, 18.942], [9.276, 1.365, 17.83], [3.806, 10.114, 21.335], [4.923, 8.365, 21.624], [6.288, 1.362, 23.096], [2.502, 8.389, 19.4], [3.804, 6.619, 21.336], [4.921, 1.364, 21.621], [10.543, 6.656, 17.518], [10.362, 3.062, 17.543], [7.586, 10.108, 22.725], [3.806, 3.116, 21.334], [10.485, 8.427, 19.504], [9.056, 6.611, 21.336], [6.332, 3.108, 21.138], [8.731, 1.358, 23.146], [7.966, 10.662, 16.666], [9.353, 5.014, 17.572], [2.338, 10.112, 22.728], [1.259, 6.69, 19.109], [3.482, 4.866, 23.148], [0.336, 3.603, 13.433], [5.229, 4.874, 19.381], [8.73, 4.856, 23.145], [4.92, 4.867, 21.622], [8.735, 8.36, 23.152], [7.583, 3.107, 22.722], [3.823, 1.389, 17.846], [3.275, 5.007, 15.689], [0.537, 8.59, 15.233], [2.335, 3.114, 22.724], [3.88, 8.321, 17.91], [1.039, 4.865, 23.098], [9.057, 10.108, 21.335], [1.221, 10.038, 19.116], [5.172, 10.129, 17.433], [10.175, 8.36, 21.627], [10.171, 4.859, 21.622], [1.086, 10.103, 21.144], [7.586, 6.609, 22.725], [10.407, 1.312, 19.525], [6.533, 10.056, 18.986], [3.487, 8.367, 23.154], [1.278, 3.12, 19.058], [7.618, 8.454, 18.655], [6.225, 1.377, 14.941], [5.071, 3.073, 17.521], [6.334, 10.106, 21.14], [6.294, 8.36, 23.098], [3.791, 4.797, 17.734], [5.184, 6.616, 17.388], [6.289, 4.863, 23.096], [2.335, 6.615, 22.728], [2.428, 4.808, 19.235], [1.082, 3.108, 21.14], [10.411, 4.896, 19.428], [9.338, 2.378, 12.984], [6.333, 6.61, 21.14], [2.43, 1.371, 19.29], [1.083, 6.608, 21.142], [2.686, 6.671, 17.63], [0.178, 10.438, 17.303], [3.481, 1.366, 23.146], [9.055, 3.107, 21.332], [7.777, 2.682, 16.926], [1.044, 8.359, 23.103], [1.04, 1.364, 23.097], [7.758, 4.658, 18.953], [6.687, 6.551, 18.781], [5.216, 8.36, 19.46], [10.171, 1.359, 21.622], [2.573, 3.044, 17.423], [7.844, 1.192, 11.817], [10.39, 6.263, 12.367], [7.7, 1.287, 19.146], [9.085, 8.357, 16.752], [9.498, 5.273, 13.846], [5.078, 10.071, 15.061], [8.981, 0.942, 9.935], [4.834, 6.561, 15.179], [1.79, 9.907, 15.784], [10.28, 4.999, 15.626], [8.174, 4.028, 13.143], [2.674, 10.035, 17.614], [1.774, 3.221, 15.28], [7.898, 6.332, 17.146], [1.513, 6.625, 15.712], [2.864, 1.012, 15.438], [8.909, 1.679, 14.77]]}, "run_times": ["melt and quench of 2 cells with the learned potential PET-MAD, 64 runs (162 atoms): 1,901 to 6,134 s each on 4 vCPUs (AMD EPYC, Intel Xeon).", "r²SCAN relaxation, 128 runs (162 atoms): 123 to 1,045 s each on 16 vCPUs (AMD EPYC, Intel Xeon).", "HSE06 single point, 4 runs (162 atoms): 644 to 1,051 s each on 16 vCPUs (Intel Xeon)."]}